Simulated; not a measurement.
{"formula": "VRuIr", "space_group": "Cmcm", "property": "relaxed structure and formation energy", "method": {"name": "r²SCAN", "program": "dft", "known_error": "On alloys and other crystals with few anions or none in our tests, it missed measured formation enthalpies by 0.05 eV per atom and volumes by 1.5% on average. Its competing phases and elements may have used any of our builds. Put on one zero, their energies agreed within 0.13 meV per atom in nine of ten, but about one magnetic run in fifty ended in another state."}, "notes": ["A learned potential took the relaxation's first steps, and DFT finished it. No distortion of lower symmetry was looked for, except any that an order of spins or orbitals brings, so the crystal may be unstable against one.", "The values with spin–orbit coupling rest on a further run, with no atom moved. All the others leave it out.", "The hull is built from a list of measured and predicted phases of these elements, in the same method. Most of those were relaxed by a learned potential and then loosely by DFT, which in a few left the potential's cell as it was.", "In our tests the cohesive energies of 22 transition metals missed by 0.4 eV per atom on average, and a compound carries its elements' errors in proportion.", "The states at the Fermi level are averaged over about 0.1 eV.", "The formation energy is relative to bcc V, hcp Ru and fcc Ir.", "Our list of phases has no other structure of this formula, so none was compared."], "structure": {"cell": {"a": 2.718, "b": 13.996, "c": 4.292}, "sites": [["V", "4c", 0, 0.1076, 0.25], ["Ru", "4c", 0, 0.7749, 0.25], ["Ir", "4c", 0, 0.4394, 0.25]], "relaxed_in": "r²SCAN", "before_relaxation": {"source": "a calculated one from the Alexandria database", "space_group": "Cmcm", "cell": {"a": 2.739, "b": 14.078, "c": 4.337}, "sites": [["V", "4c", 0, 0.1077, 0.25], ["Ru", "4c", 0, 0.7747, 0.25], ["Ir", "4c", 0, 0.4396, 0.25]]}}, "values": {"formation_energy_eV_per_atom": -0.321, "energy_above_hull_meV_per_atom": 96, "cohesive_energy_eV_per_atom": 6.35, "band_gap_eV": 0.0, "states_at_fermi_level_per_eV_per_atom": 0.99, "unenhanced_sommerfeld_coefficient_mJ_per_K2_per_mol_of_atoms": 2.33, "density_g_per_cm3": 14.01, "volume_Å3_per_atom": 13.6, "magnetic_order": "none", "formation_energy_with_spin_orbit_eV_per_atom": -0.327, "band_gap_with_spin_orbit_eV": 0.0, "states_at_fermi_level_with_spin_orbit_per_eV_per_atom": 0.97, "dimensions_of_bonding": 3, "is_polar": false, "nearest_neighbours_Å": {"V–Ir": 2.62, "Ru–Ru": 2.63}, "neighbours": {"V": "6 Ir (4 at 2.62 and 2 at 2.72 Å), 4 Ru (2 at 2.70 and 2 at 2.71 Å) and 2 V at 2.72 Å [anticuboctahedron]", "Ru": "6 Ru (4 at 2.63 and 2 at 2.72 Å), 2 Ir at 2.67 Å and 4 V (2 at 2.70 and 2 at 2.71 Å) [anticuboctahedron]", "Ir": "6 V (4 at 2.62 and 2 at 2.72 Å), 2 Ru at 2.67 Å and 4 Ir (2 at 2.72 and 2 at 2.74 Å) [anticuboctahedron]"}, "lowest_mixture_of_other_formulas": [{"formula": "V3Ru5", "space_group": "Pbam", "share_of_atoms": 0.533, "formation_energy_eV_per_atom": -0.29, "structure_is_by_analogy": true}, {"formula": "VIr3", "space_group": "P6_3/mmc", "share_of_atoms": 0.4, "formation_energy_eV_per_atom": -0.554, "structure_is_from": "the Materials Project"}, {"formula": "VIr", "space_group": "Cmmm", "share_of_atoms": 0.067, "formation_energy_eV_per_atom": -0.605, "structure_is_from": "the Materials Project"}], "energy_above_that_mixture_meV_per_atom": 96}, "notes_on_the_results": {"notes": ["The VIr₃ in the mixture lies 19 meV per atom below a measured form, which is in space group Pm-3m (COD 1538096).", "No lower state came from starting with parallel or opposed spins."]}, "run_times": {"relaxation_and_ground_state": ["The learned potential PET-OMat, first guess at the structure, which DFT may not use (6 atoms): 10 s on 4 vCPUs (Intel Xeon).", "r²SCAN single point, 15 runs (6 atoms): from 7 s (560 k-points, light settings) to 31 s (560 k-points, spin-polarised, light settings) on 4 vCPUs, summing to 4.0 min.", "r²SCAN single point, 4 runs (12 atoms, spin-polarised, light settings): from 11 s (280 k-points) to 31 s (378 k-points) on 16 vCPUs, summing to 71 s.", "r²SCAN relaxation (6 atoms, 450 k-points, 6 steps): 14 s on 4 vCPUs (AMD EPYC).", "r²SCAN relaxation (6 atoms, 1,080 k-points, 5 steps): 10 s on 16 vCPUs (AMD EPYC).", "r²SCAN single point with band energies (6 atoms, 560 k-points, bands at 415 k-points): 9 s on 16 vCPUs (AMD EPYC).", "r²SCAN single point with density of states (6 atoms, 288 k-points, 2,304-point k-mesh for the density of states): 24 s on 4 vCPUs (Intel Xeon).", "r²SCAN+SOC single point with density of states (6 atoms, 288 k-points, 2,304-point k-mesh for the density of states): 17 s on 16 vCPUs (Intel Xeon).", "Together these used 48 vCPU-minutes."]}}